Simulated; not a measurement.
{"formula": "K3Pu3SnS8", "space_group": "R-3m", "property": "plasma frequency and Fermi velocity", "method": {"name": "r²SCAN+rVV10", "program": "The DFT code and BoltzTraP2 26.3.1", "known_error": "In our tests on 28 metals, its plasma frequencies missed the measured ones by 13% in the median and were mostly too high, most of all in the magnets Fe and FeSn, at 1.7 and 2.6 times the measured."}, "notes": ["BoltzTraP2 interpolated the bands from 189 irreducible k-points. The sums over the Fermi surface are at 300 K, without spin–orbit coupling. The plasma frequency is Drude's, unscreened. All electrons are taken to have one mean free path λ, which isn't calculated. Correlations that make electrons heavier are left out.", "In reality an actinide's 5f bands are much changed by spin–orbit coupling and by correlation, which are left out, so these figures are only a rough guide wherever those bands reach the Fermi level.", "These are the figures of the magnetic order that is given, and can change much with that order.", "The remaining notes are on the crystal's structure and ground state.", "A partly filled 5f shell has several states in r²SCAN, and a calculation can end in one that is up to 0.1 eV per atom above the lowest, with another gap and another ranking of the magnetic orders.", "r²SCAN puts the filled 5f levels of plutonium too high and the empty ones too low, which can close a gap, and then makes its magnetic order unreliable.", "r²SCAN+rVV10 can give a metal moments that are too large, or that the real one lacks, and can choose the wrong order."], "caution": "The crystal's structure or ground state is in some doubt; see the notes after the results.", "values": {"plasma_frequency_eV": 1.04, "rms_fermi_velocity_1e5_m_per_s": 1.34, "resistivity_times_mean_free_path_1e-16_ohm_m2": 165, "lowest_plasma_frequency_eV": 0.24, "highest_plasma_frequency_eV": 1.26, "resistivity_times_mean_free_path_along_best_axis_1e-16_ohm_m2": 114, "resistivity_times_mean_free_path_along_worst_axis_1e-16_ohm_m2": null, "spin_polarisation_of_current_percent": -50}, "structure": {"cell": {"a": 8.094, "c": 21.984}, "sites": [["K", "9d", 0.5, 0, 0.5], ["Pu", "9e", 0.5, 0, 0], ["Sn", "3a", 0, 0, 0], ["S", "6c", 0, 0, 0.2646], ["S", "18h", 0.1745, 0.8255, 0.6016]], "relaxed_in": "r²SCAN+rVV10", "starting_structure": "a calculated one from the Alexandria database"}, "ground_state": {"method": "r²SCAN+rVV10", "program": "dft", "energy_above_hull_meV_per_atom": 28, "magnetic_order": "ferromagnetic", "kind_of_order_is_decided_in_this_method": false}, "notes_on_the_results": {"notes": ["The plasma frequency is 1.26 eV in the ab plane and 0.24 along c, with a root mean square of 1.04.", "The resistivity times λ is 114 × 10⁻¹⁶ Ω m² in the ab plane and 1400 along c, with a harmonic mean of 165. A product of over 999 isn't given as a value, since it is only rough, and the k-mesh's noise can make it far too low.", "The mean plasma frequency is 0.52 eV for the majority spin and 0.90 eV for the minority spin, which add in squares. In these sums the two spins have 0.61 and 0.04 states per eV and atom, with root-mean-square velocities of 0.69 and 4.91 × 10⁵ m/s. With one relaxation time, the current's spin polarisation is 50%, in favour of the minority spin.", "The remaining notes are on the crystal's structure and ground state.", "The ground state's moments on plutonium are the spins alone, without the orbital moments that spin–orbit coupling brings. The real moments on plutonium, and their order, may be quite different, or they may vanish.", "The magnetic order is undecided, since the lowest states are too close to rank with confidence."]}, "run_times": {"this_property": ["r²SCAN+rVV10 single point with band energies, 5 runs (15 atoms, 6×6×6 k-mesh, spin-polarised): from 1.8 min (bands at 32 k-points) to 4.5 min (bands at 320 k-points) on 16 vCPUs (Intel Xeon), summing to 16 min.", "BoltzTraP2, band interpolation and Boltzmann transport, 3 runs (15 atoms, 6 bands): from 2 s (65 irreducible k-points) to 3 s (189 irreducible k-points) on 4 vCPUs (Intel Xeon), summing to 8 s.", "Together these used 4.3 vCPU-hours."]}}